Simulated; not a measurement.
{"material": "amorphous Al₀.₈Ca₀.₂O₁.₀₂N₀.₂₅ on monolayer MoS₂", "family": "amorphous insulators on monolayer channels", "design": {"channel": "MoS2", "host": "Al", "guest": "Ca", "share": 0.2, "nitrogen": 0.2}, "what": "one periodic stack of amorphous Al₀.₈Ca₀.₂O₁.₀₂N₀.₂₅ and monolayer MoS₂, with two interfaces", "formula": "Al48Ca12Mo12H8N16O64S24", "method": "A stack is periodic, with one perfect trigonal prismatic sheet of 12 formula units between the two faces of a film of the insulator. The film was melted and quenched alone by the learned potential PET-MAD, with every mass set to 25 u, and four hydrogens on each face, which extra anions balance (two H₂O in an oxide). Restraints kept it within 21 Å, the anions apart, and each hydrogen on an anion near its face. That potential, with D3's dispersion, laid the sheet on the film and set the stack's height. Then r²SCAN+rVV10 relaxed its atoms for up to about eight steps at Γ, and r²SCAN at one other k-point lined up the sheet and the film's middle by the potentials at their atoms. The insulator's edges are medians over 6 cells of the glass alone, which PET-MAD quenched and r²SCAN relaxed. They are from PBE0 with 1/ε∞ of exact exchange, in one snapshot of PET-MAD's zero-point and 300 K vibrations. The sheet is cut from the 2H crystal, as r²SCAN+rVV10 relaxes that. Its edges are the free sheet's in HSE06, each moved as spin–orbit coupling moves r²SCAN's. The code is our DFT code, but for the crystal, the spin–orbit shifts and the glass's ε∞, which are VASP's.", "check_against_measurements": {"summary": "This method failed its check, against 20 barriers for holes by photoemission on MoS₂ and WS₂ of one or more layers. A change of insulator was 1.31 eV off (root mean square), where 0.5 was allowed and predicting no change gives 1.28. The values were 1.0 eV off, and the worst, one each of TiO₂ and ZnO, 2.5 eV. Three changes of channel on silica were 0.95 eV off, against 0.57. Six conduction edges by internal photoemission were from 0.4 eV too low to 1.4 eV too high. These figures are from before hydrogen was tethered to the anions in the melt. The channel's gap, which the barrier for electrons subtracts, is unchecked, as are the density, the permittivity and the bonds.", "properties": {}}, "caveats": ["The barriers rest on the dipoles of the film's faces, which the potential and the assumed amount of hydrogen set, and the standard errors leave that out. The potential feels no long-range field, and nothing keeps a film unpolarised. So a stack's barriers are for the film's middle, between faces whose own can differ by 2 eV. An insulator that is grown on a sheet may meet it quite differently, and its screening of the sheet's gap isn't included.", "A stack has a gap if r²SCAN gives it over 0.3 eV at its one k-point. The others are averaged in, and the mean is unsound if they are the majority.", "By our own rule, a cell is partly crystallised if its cations' strongest Bragg peak is over half a perfect crystal's. Glassy ones have 0.15 to 0.4 of it, and some lie between.", "The hybrid's gaps of these glasses can miss those of real films by about 2 eV either way. Silica's is 9.9 eV against a measured 8.9 (Afanas'ev and Stesmans, 2000).", "The quick quench leaves defects in some films, such as molecules of water, or silicon with under four anions."], "against_photoemission": "This very pair wasn't compared. In the check's Al₂O₃ on monolayer MoS₂, the insulator's conduction edge over the channel's valence edge is 0.31 eV above one group's measured value, and the barrier for holes is 0.61 eV below one group's measured value. In the check's Al₂O₃ on multilayer MoS₂, the barrier for holes is within 0.1 eV of the median of 2 series of measurements (whose values span 0.0 eV). Nitrogen moves the valence edge, and this design may miss by another amount.", "this_stack": {"electron_barrier_ev": 1.549, "hole_barrier_ev": 2.012, "r2scan_gap_at_one_k_point_ev": 1.474}, "mean_of_all_stacks": {"electron_barrier_ev": 2.554, "hole_barrier_ev": 1.006, "percent_with_a_gap": 87.5}, "partly_crystallised": false, "strongest_bragg_peak_of_the_cations": 0.152, "closest_pair_across_without_hydrogen": {"atoms": "S–O", "angstrom": 2.67}, "hydrogens_on_no_anion": 0, "oxygens_with_two_or_more_hydrogens": 1, "quench_ps": 14.4, "structure_from_learned_potential": {"lattice_angstrom": [[11.0, 0.0, 0.0], [-5.5, 9.526, 0.0], [0.0, 0.0, 26.712]], "sites_fractional": [["Mo", 0.1791, 0.6494, 0.0498], ["S", 0.8466, 0.3177, 0.9911], ["S", 0.8455, 0.3162, 0.1074], ["Mo", 0.3484, 0.983, 0.0487], ["S", 0.0132, 0.6502, 0.9916], ["S", 0.0128, 0.6489, 0.1084], ["Mo", 0.1806, 0.1516, 0.0496], ["S", 0.8475, 0.8173, 0.9929], ["S", 0.8468, 0.8179, 0.1086], ["Mo", 0.3467, 0.4833, 0.0496], ["S", 0.0129, 0.1503, 0.9909], ["S", 0.014, 0.1516, 0.1075], ["Mo", 0.5129, 0.8159, 0.0499], ["S", 0.1795, 0.4836, 0.9914], ["S", 0.178, 0.4823, 0.1075], ["Mo", 0.5137, 0.3171, 0.0491], ["S", 0.1774, 0.9832, 0.9925], ["S", 0.1829, 0.983, 0.1061], ["Mo", 0.6798, 0.6502, 0.0502], ["S", 0.3471, 0.3175, 0.991], ["S", 0.3476, 0.3164, 0.1078], ["Mo", 0.8462, 0.9838, 0.0498], ["S", 0.5143, 0.6506, 0.9918], ["S", 0.5127, 0.6502, 0.1083], ["Mo", 0.6796, 0.1504, 0.049], ["S", 0.3468, 0.814, 0.9914], ["S", 0.3462, 0.8167, 0.1078], ["Mo", 0.8465, 0.4835, 0.0496], ["S", 0.5142, 0.1512, 0.9904], ["S", 0.5137, 0.1508, 0.1071], ["Mo", 0.0127, 0.8149, 0.0504], ["S", 0.6809, 0.4853, 0.9916], ["S", 0.6793, 0.4825, 0.1077], ["Mo", 0.0122, 0.3167, 0.0492], ["S", 0.679, 0.9822, 0.9913], ["S", 0.6789, 0.9846, 0.1077], ["Al", 0.0776, 0.1482, 0.4122], ["N", 0.0673, 0.3739, 0.6052], ["O", 0.4719, 0.1394, 0.4206], ["O", 0.4971, 0.3048, 0.7342], ["O", 0.861, 0.5359, 0.6721], ["O", 0.187, 0.6722, 0.322], ["O", 0.4305, 0.1254, 0.2259], ["Al", 0.7323, 0.0674, 0.4471], ["O", 0.0477, 0.754, 0.5697], ["Ca", 0.5426, 0.1427, 0.6963], ["Al", 0.6044, 0.5439, 0.4392], ["O", 0.0902, 0.0648, 0.7435], ["Al", 0.749, 0.9807, 0.2731], ["O", 0.0128, 0.9659, 0.3876], ["Ca", 0.3958, 0.2181, 0.3496], ["Ca", 0.6037, 0.4117, 0.5727], ["O", 0.2539, 0.849, 0.8057], ["O", 0.1553, 0.5792, 0.4176], ["Ca", 0.0373, 0.3398, 0.3238], ["O", 0.8249, 0.1496, 0.2965], ["N", 0.9031, 0.0606, 0.4472], ["O", 0.566, 0.8764, 0.79], ["Al", 0.6683, 0.7431, 0.5555], ["O", 0.2838, 0.8872, 0.263], ["Al", 0.9296, 0.6102, 0.8099], ["O", 0.2607, 0.7522, 0.507], ["O", 0.6969, 0.9036, 0.5987], ["Al", 0.8724, 0.2077, 0.7062], ["O", 0.8017, 0.3776, 0.5698], ["O", 0.7375, 0.7226, 0.4258], ["O", 0.51, 0.439, 0.383], ["Al", 0.9104, 0.0607, 0.5147], ["O", 0.5836, 0.183, 0.8079], ["O", 0.0024, 0.6828, 0.8656], ["Al", 0.5976, 0.2644, 0.4584], ["Al", 0.4724, 0.4415, 0.7125], ["O", 0.7887, 0.8763, 0.3138], ["N", 0.0691, 0.3242, 0.7113], ["N", 0.1134, 0.0087, 0.2851], ["O", 0.8549, 0.3539, 0.3575], ["Al", 0.6884, 0.9682, 0.6606], ["N", 0.7405, 0.748, 0.8894], ["O", 0.9758, 0.4963, 0.4932], ["O", 0.2891, 0.9481, 0.8931], ["O", 0.0845, 0.1484, 0.5357], ["Ca", 0.9963, 0.9203, 0.6008], ["Al", 0.4341, 0.0961, 0.5631], ["N", 0.616, 0.9303, 0.4914], ["Al", 0.4126, 0.5209, 0.5156], ["O", 0.2594, 0.9437, 0.3695], ["Al", 0.8502, 0.4619, 0.7327], ["Al", 0.1381, 0.8536, 0.8542], ["Al", 0.1409, 0.1959, 0.6983], ["O", 0.8431, 0.8711, 0.5239], ["O", 0.3124, 0.6454, 0.7485], ["O", 0.2105, 0.3892, 0.8059], ["Al", 0.3159, 0.252, 0.6206], ["N", 0.7953, 0.8076, 0.7781], ["Al", 0.7468, 0.9464, 0.7754], ["Ca", 0.0783, 0.6297, 0.6298], ["Al", 0.6678, 0.0134, 0.5537], ["Al", 0.1427, 0.4659, 0.7633], ["Al", 0.356, 0.4553, 0.3881], ["Al", 0.9586, 0.8931, 0.3241], ["O", 0.2794, 0.6148, 0.6481], ["N", 0.3353, 0.3363, 0.5551], ["O", 0.0056, 0.7652, 0.7654], ["Al", 0.3851, 0.4603, 0.8281], ["N", 0.8426, 0.1689, 0.5432], ["Al", 0.2492, 0.0262, 0.2343], ["Al", 0.2497, 0.1671, 0.5128], ["Ca", 0.4626, 0.9643, 0.8443], ["O", 0.4747, 0.6886, 0.5472], ["O", 0.3203, 0.5169, 0.2196], ["Al", 0.5665, 0.3348, 0.7968], ["Al", 0.3531, 0.7534, 0.6897], ["O", 0.5185, 0.2289, 0.5187], ["O", 0.4444, 0.1936, 0.6186], ["Ca", 0.8595, 0.6232, 0.516], ["Al", 0.8475, 0.3281, 0.5115], ["O", 0.87, 0.0061, 0.2211], ["Al", 0.4812, 0.0316, 0.2647], ["O", 0.4435, 0.3434, 0.8361], ["O", 0.488, 0.9713, 0.5672], ["O", 0.2196, 0.4695, 0.5107], ["O", 0.421, 0.8346, 0.3924], ["O", 0.0929, 0.2714, 0.2431], ["Al", 0.1525, 0.9481, 0.4174], ["Ca", 0.6111, 0.8013, 0.378], ["Al", 0.7246, 0.1872, 0.3392], ["O", 0.7405, 0.2321, 0.4618], ["Al", 0.7934, 0.6496, 0.6588], ["Al", 0.1533, 0.7436, 0.7552], ["O", 0.567, 0.9218, 0.2593], ["Al", 0.1655, 0.8248, 0.3167], ["O", 0.4308, 0.5366, 0.4491], ["Al", 0.0602, 0.0925, 0.2363], ["O", 0.7409, 0.658, 0.597], ["N", 0.3193, 0.3668, 0.6728], ["Al", 0.1931, 0.4342, 0.6573], ["O", 0.985, 0.7476, 0.3336], ["O", 0.4964, 0.5538, 0.7692], ["N", 0.5379, 0.1211, 0.3235], ["Al", 0.4553, 0.6971, 0.791], ["Al", 0.155, 0.3327, 0.556], ["O", 0.2583, 0.0184, 0.5392], ["N", 0.7463, 0.4995, 0.7844], ["Al", 0.1549, 0.5697, 0.4816], ["O", 0.7733, 0.2788, 0.7312], ["Al", 0.862, 0.8729, 0.8451], ["O", 0.1449, 0.1212, 0.6388], ["N", 0.1858, 0.3008, 0.3762], ["O", 0.5136, 0.9065, 0.6792], ["N", 0.0383, 0.8191, 0.4643], ["O", 0.6971, 0.4508, 0.4537], ["Ca", 0.3611, 0.7106, 0.2662], ["Al", 0.6907, 0.6262, 0.7639], ["Al", 0.1536, 0.8362, 0.5178], ["Al", 0.4441, 0.8202, 0.5198], ["O", 0.3843, 0.6022, 0.3496], ["O", 0.6091, 0.5772, 0.5154], ["O", 0.8541, 0.031, 0.8289], ["Al", 0.9575, 0.8834, 0.7372], ["N", 0.8065, 0.022, 0.7139], ["O", 0.1608, 0.0747, 0.1909], ["Ca", 0.9289, 0.5556, 0.3923], ["Ca", 0.0919, 0.1534, 0.8212], ["O", 0.0461, 0.9478, 0.8523], ["Al", 0.8903, 0.8689, 0.4491], ["Al", 0.2837, 0.6741, 0.3746], ["O", 0.7632, 0.1621, 0.6452], ["O", 0.6682, 0.046, 0.3863], ["Al", 0.4717, 0.0102, 0.3807], ["O", 0.4262, 0.625, 0.8501], ["N", 0.0262, 0.5425, 0.7672], ["O", 0.218, 0.7933, 0.6944], ["O", 0.643, 0.5834, 0.6969], ["O", 0.2074, 0.1191, 0.4491], ["Al", 0.8775, 0.2799, 0.5998], ["O", 0.9181, 0.821, 0.6749], ["H", 0.0278, 0.2784, 0.2206], ["H", 0.3477, 0.5188, 0.1851], ["H", 0.2439, 0.4191, 0.2262], ["H", 0.844, 0.9426, 0.193], ["H", 0.7608, 0.6756, 0.9044], ["H", 0.6353, 0.7058, 0.8849], ["H", 0.2816, 0.9867, 0.9244], ["H", 0.6728, 0.2047, 0.7926]]}, "structure_after_r2scan": {"lattice_angstrom": [[11.0, 0.0, 0.0], [-5.5, 9.526, 0.0], [0.0, 0.0, 26.712]], "sites_fractional": [["Mo", 0.2822, 0.7615, 0.0483], ["S", 0.9495, 0.4286, 0.99], ["S", 0.9488, 0.4269, 0.1073], ["Mo", 0.4503, 0.095, 0.0473], ["S", 0.1143, 0.7595, 0.9903], ["S", 0.1166, 0.7629, 0.1072], ["Mo", 0.2824, 0.2615, 0.0483], ["S", 0.9483, 0.9266, 0.989], ["S", 0.9474, 0.9261, 0.1058], ["Mo", 0.4489, 0.5949, 0.0487], ["S", 0.1156, 0.2613, 0.9896], ["S", 0.1149, 0.2593, 0.1067], ["Mo", 0.6156, 0.9271, 0.0481], ["S", 0.282, 0.5943, 0.99], ["S", 0.2819, 0.5951, 0.1069], ["Mo", 0.6153, 0.4271, 0.0486], ["S", 0.2822, 0.0962, 0.9901], ["S", 0.2849, 0.0951, 0.1056], ["Mo", 0.7813, 0.7605, 0.0475], ["S", 0.4494, 0.429, 0.99], ["S", 0.4484, 0.4274, 0.1071], ["Mo", 0.9485, 0.0933, 0.0478], ["S", 0.6142, 0.76, 0.9897], ["S", 0.6165, 0.7618, 0.1071], ["Mo", 0.7826, 0.2615, 0.0483], ["S", 0.4495, 0.9266, 0.9892], ["S", 0.4495, 0.9288, 0.1064], ["Mo", 0.9494, 0.5943, 0.0491], ["S", 0.617, 0.2624, 0.9893], ["S", 0.6151, 0.26, 0.1067], ["Mo", 0.1155, 0.9279, 0.0482], ["S", 0.7829, 0.5928, 0.9905], ["S", 0.7818, 0.5948, 0.1069], ["Mo", 0.1152, 0.4273, 0.0485], ["S", 0.7821, 0.0944, 0.9895], ["S", 0.7823, 0.0942, 0.1064], ["Al", 0.052, 0.1211, 0.4124], ["N", 0.0411, 0.3485, 0.6063], ["O", 0.4473, 0.113, 0.4191], ["O", 0.4761, 0.2826, 0.7358], ["O", 0.8374, 0.5107, 0.6731], ["O", 0.1558, 0.6423, 0.323], ["O", 0.4031, 0.0776, 0.2196], ["Al", 0.7051, 0.0405, 0.4465], ["O", 0.021, 0.7288, 0.5707], ["Ca", 0.5231, 0.1245, 0.6944], ["Al", 0.5776, 0.5171, 0.4399], ["O", 0.0701, 0.0406, 0.7433], ["Al", 0.7208, 0.9446, 0.2734], ["O", 0.9884, 0.939, 0.3877], ["Ca", 0.373, 0.1919, 0.35], ["Ca", 0.577, 0.3867, 0.5721], ["O", 0.2341, 0.8214, 0.8077], ["O", 0.1292, 0.5522, 0.4189], ["Ca", 0.0084, 0.3054, 0.322], ["O", 0.7954, 0.1155, 0.2946], ["N", 0.8767, 0.0335, 0.447], ["O", 0.5465, 0.8548, 0.7907], ["Al", 0.6427, 0.719, 0.5558], ["O", 0.2593, 0.8499, 0.2634], ["Al", 0.9089, 0.588, 0.8117], ["O", 0.2347, 0.7282, 0.5078], ["O", 0.6727, 0.8806, 0.5988], ["Al", 0.8486, 0.1851, 0.7065], ["O", 0.7726, 0.352, 0.5692], ["O", 0.7116, 0.6964, 0.4264], ["O", 0.4834, 0.4117, 0.3835], ["Al", 0.8841, 0.0355, 0.5147], ["O", 0.5637, 0.1623, 0.8107], ["O", 0.9836, 0.6616, 0.8673], ["Al", 0.5701, 0.2371, 0.458], ["Al", 0.4486, 0.4172, 0.7133], ["O", 0.762, 0.8449, 0.3157], ["N", 0.0458, 0.3001, 0.7123], ["N", 0.0838, 0.9558, 0.2837], ["O", 0.8286, 0.3222, 0.3555], ["Al", 0.6641, 0.9462, 0.6604], ["N", 0.7293, 0.728, 0.8894], ["O", 0.9488, 0.4719, 0.4936], ["O", 0.2689, 0.9342, 0.8932], ["O", 0.0586, 0.1251, 0.5351], ["Ca", 0.9691, 0.8955, 0.6014], ["Al", 0.4076, 0.0712, 0.5634], ["N", 0.5893, 0.9059, 0.4915], ["Al", 0.3859, 0.496, 0.5162], ["O", 0.2332, 0.9164, 0.3694], ["Al", 0.8281, 0.4388, 0.7342], ["Al", 0.1186, 0.8324, 0.8547], ["Al", 0.116, 0.1713, 0.6983], ["O", 0.8166, 0.8457, 0.5242], ["O", 0.289, 0.6249, 0.7498], ["O", 0.1919, 0.3679, 0.806], ["Al", 0.2906, 0.2281, 0.6209], ["N", 0.7765, 0.7861, 0.7779], ["Al", 0.7273, 0.9251, 0.7749], ["Ca", 0.0551, 0.6082, 0.6313], ["Al", 0.6423, 0.9898, 0.5537], ["Al", 0.1197, 0.4414, 0.7642], ["Al", 0.3282, 0.4265, 0.3883], ["Al", 0.9285, 0.856, 0.326], ["O", 0.2546, 0.5904, 0.6495], ["N", 0.3087, 0.3125, 0.5558], ["O", 0.988, 0.7424, 0.7673], ["Al", 0.3657, 0.4407, 0.8291], ["N", 0.8174, 0.1455, 0.543], ["Al", 0.2229, 0.98, 0.2313], ["Al", 0.224, 0.1428, 0.5132], ["Ca", 0.4425, 0.9422, 0.8453], ["O", 0.4496, 0.6641, 0.5477], ["O", 0.2794, 0.4687, 0.2243], ["Al", 0.5468, 0.3135, 0.7985], ["Al", 0.3299, 0.7309, 0.6904], ["O", 0.4877, 0.2018, 0.5179], ["O", 0.4206, 0.1714, 0.6185], ["Ca", 0.8338, 0.5997, 0.516], ["Al", 0.8199, 0.303, 0.511], ["O", 0.8392, 0.9598, 0.2215], ["Al", 0.4556, 0.9945, 0.2631], ["O", 0.4261, 0.3256, 0.8379], ["O", 0.4625, 0.9473, 0.5676], ["O", 0.1934, 0.4457, 0.5116], ["O", 0.3937, 0.8067, 0.3919], ["O", 0.0614, 0.2178, 0.2436], ["Al", 0.1283, 0.9222, 0.4179], ["Ca", 0.5822, 0.7724, 0.3788], ["Al", 0.6964, 0.1558, 0.3372], ["O", 0.7138, 0.2062, 0.4614], ["Al", 0.7697, 0.6244, 0.6591], ["Al", 0.1336, 0.7166, 0.757], ["O", 0.5389, 0.8826, 0.2597], ["Al", 0.1347, 0.7973, 0.3161], ["O", 0.4033, 0.5088, 0.4494], ["Al", 0.0293, 0.0395, 0.235], ["O", 0.7152, 0.6336, 0.5976], ["N", 0.2948, 0.3418, 0.6736], ["Al", 0.1684, 0.4101, 0.658], ["O", 0.9552, 0.7127, 0.3375], ["O", 0.4745, 0.5328, 0.7698], ["N", 0.5097, 0.0903, 0.3211], ["Al", 0.4332, 0.6761, 0.792], ["Al", 0.1275, 0.3078, 0.5563], ["O", 0.2308, 0.9937, 0.5406], ["N", 0.7259, 0.4785, 0.7856], ["Al", 0.1282, 0.5457, 0.4828], ["O", 0.75, 0.256, 0.7321], ["Al", 0.8447, 0.8542, 0.8443], ["O", 0.1199, 0.097, 0.6387], ["N", 0.1595, 0.2709, 0.3748], ["O", 0.4895, 0.8838, 0.6795], ["N", 0.0133, 0.7959, 0.4655], ["O", 0.6697, 0.4236, 0.4544], ["Ca", 0.329, 0.6718, 0.2684], ["Al", 0.6692, 0.6041, 0.7643], ["Al", 0.1274, 0.8117, 0.519], ["Al", 0.4187, 0.7958, 0.5204], ["O", 0.3547, 0.5731, 0.3499], ["O", 0.5827, 0.552, 0.5157], ["O", 0.836, 0.0106, 0.8281], ["Al", 0.9402, 0.8581, 0.7378], ["N", 0.7833, 0.0, 0.7133], ["O", 0.1277, 0.021, 0.1885], ["Ca", 0.9036, 0.5238, 0.3916], ["Ca", 0.0733, 0.1331, 0.8204], ["O", 0.0286, 0.9281, 0.8514], ["Al", 0.8654, 0.8441, 0.4488], ["Al", 0.2544, 0.6463, 0.375], ["O", 0.7354, 0.1398, 0.6451], ["O", 0.6413, 0.0178, 0.3855], ["Al", 0.4435, 0.9816, 0.3792], ["O", 0.4048, 0.6045, 0.8512], ["N", 0.0033, 0.5175, 0.7691], ["O", 0.194, 0.7691, 0.6957], ["O", 0.62, 0.559, 0.6975], ["O", 0.1828, 0.094, 0.4495], ["Al", 0.8513, 0.2568, 0.5996], ["O", 0.8973, 0.7944, 0.6756], ["H", 0.9929, 0.2227, 0.2222], ["H", 0.3172, 0.4687, 0.1917], ["H", 0.2052, 0.369, 0.2302], ["H", 0.8066, 0.8969, 0.1932], ["H", 0.7553, 0.6589, 0.9036], ["H", 0.6237, 0.6845, 0.8879], ["H", 0.2653, 0.9935, 0.9191], ["H", 0.65, 0.1814, 0.7937]]}, "definitions": "The barrier for holes is the channel's valence edge less the insulator's, and that for electrons is the insulator's conduction edge less the channel's. By our own rule, the glass's valence edge passes over one filled level for every 20 anions, which in oxides usually puts it 0.2 to 0.7 eV under the highest, and with nitrogen can put it further. Its conduction edge passes over up to as many empty levels that are spread over fewer than ten atoms.", "run_times": ["r²SCAN and HSE06 on the channel in our DFT code, 2 runs (3 to 12 atoms): 8 to 30 s each on 16 vCPUs (AMD EPYC, Intel Xeon).", "melt, quench and vibrations of the glass with PET-MAD, 6 runs (125 atoms): 1,982 to 4,266 s each on 4 vCPUs (AMD EPYC).", "r²SCAN relaxation of the glass in our DFT code, 6 runs (125 atoms): 83 to 219 s each on 16 vCPUs (AMD EPYC, Intel Xeon).", "levels of the glass in our DFT code, once with HSE06 and twice with dielectric-dependent PBE0, 6 runs (125 atoms): 193 to 330 s each on 16 vCPUs (AMD EPYC, Intel Xeon).", "melt and quench of the film with PET-MAD, 16 runs (148 atoms): 2,238 to 3,817 s each on 4 vCPUs (AMD EPYC).", "relaxation of the sheet on the film with PET-MAD and D3, 16 runs (184 atoms): 375 to 925 s each on 4 vCPUs (AMD EPYC).", "r²SCAN+rVV10 relaxation of the stack in our DFT code, 16 runs (184 atoms): 57 to 142 s each on 16 vCPUs (AMD EPYC, Intel Xeon)."]}